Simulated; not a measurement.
{"formula": "CsAgNiF5", "space_group": "Imma", "property": "band gap", "method": {"name": "HSE06, without phonons or spin–orbit coupling", "program": "dft", "known_error": "In our tests on 44 magnetic insulators of 3d metals, HSE06 missed the measured gap, mostly an edge of absorption, by 0.7 eV on average, and was usually too wide."}, "notes": ["The least direct gap is taken within one spin.", "Coordinates of k are in the reciprocal axes of the conventional cell.", "The remaining notes are on the crystal's structure and ground state.", "r²SCAN+U can choose the wrong magnetic order, or give one to a crystal that really has none."], "structure": {"cell": {"a": 6.364, "b": 7.657, "c": 10.99}, "sites": [["Cs", "4e", 0, 0.25, 0.6133], ["Ag", "4c", 0.25, 0.25, 0.25], ["Ni", "4a", 0, 0, 0], ["F", "4e", 0, 0.25, 0.9389], ["F", "16j", 0.2261, 0.0597, 0.1177]], "relaxed_in": "r²SCAN+U (U = 2.4 eV on Ni)", "starting_structure": "a calculated one from the Open Quantum Materials Database"}, "values": {"band_gap_eV": 2.01, "gap_type": "between opposite spins", "valence_top_at": "Γ", "conduction_bottom_at": "zone-boundary point k = (0, 0, 1)", "least_direct_gap_eV": 2.05, "least_direct_gap_at": "zone-boundary point k = (0, 0, 1)", "sizes_of_the_largest_moments_within_atomic_spheres_μB": {"Ni": 1.73, "Ag": 0.56}}, "ground_state": {"method": "r²SCAN+U", "program": "dft", "energy_above_hull_meV_per_atom": 34, "band_gap_eV": 0.8, "magnetic_order": "ferrimagnetic"}, "notes_on_the_results": {"notes": ["The valence top is in the minority spin, and the conduction bottom in the other."]}, "run_times": {"this_property": ["HSE06 single point with band energies (16 atoms, 36 k-points, bands at 3 k-points, spin-polarised): 57 s on 16 vCPUs (Intel Xeon)."]}}